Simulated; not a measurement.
{"formula": "Sr5Cr3O12Cl", "space_group": "P6_3", "property": "orbital make-up of the electronic states", "method": {"name": "r²SCAN+U (U = 1 eV on Cr), with Löwdin's projections of the states", "program": "our DFT code", "known_error": "In our tests on eleven compounds of Cr to Ni, VASP's U, which acts on other orbitals than our DFT code's, gave the d states 1 to 9 points more of the valence edge, in one made the lowest empty state another band's, and moved the d states' centre up by up to 0.4 eV and the anion's p down by up to 0.6 in the five where those were compared, while another choice of orbitals often changes a share by 10 to 60% of itself."}, "notes": ["Our DFT code projects the states on free atoms' orbitals, made orthogonal by Löwdin's method, and our own script averages over energy, so counts and shares are approximate.", "A shell's centre is the mean energy of the middle 80% of its filled states, over all its element's atoms, and its marks are the means around their 10% and 90% points. Its count includes its share of the bonds, so a formally empty shell has one too.", "What a shell has below the lowest energy that is counted, as in the 2s bands of N, O and F, is left out, so its count can be short.", "Energies are from the valence-band top, and states are counted down to −12 eV. A shell may have gaps between its marks, so its centre is a mean and needn't be a level. Weight in a distant band can pull a mark far out, and the centre too.", "The U lowers the filled states of the shell that it acts on and raises the empty ones, so these figures depend on its size.", "The shares of the highest filled and the lowest empty state are means over any states that are degenerate with them. Those within 0.3 eV can differ, since a flatter band nearby can outweigh that state.", "The rest of the states lies in shells that aren't named, such as most elements' outer s, or in no orbital, as between the atoms. Most metals' empty p shells aren't projected on, so their neighbours' counts and shares take in part of that weight.", "The empty d shell of Sr is projected on for the shares, and not for the counts.", "The d shell of Sr is wide enough to take in part of the neighbours' states, so its weight in the filled states can be too high.", "The remaining notes are on the crystal's structure and ground state.", "r²SCAN+U can choose the wrong magnetic order, or give one to a crystal that really has none."], "caution": "The crystal's structure or ground state is in some doubt; see the notes after the results.", "values": {"filled_shells": {"Cr 3d": {"electrons_per_atom": 3.9, "centre_eV": -4.99, "lower_mark_eV": -5.8, "upper_mark_eV": -1.4}, "Cl 3p": {"electrons_per_atom": 5.7, "centre_eV": -3.95, "lower_mark_eV": -4.9, "upper_mark_eV": -3.0}, "O 2p": {"electrons_per_atom": 5.0, "centre_eV": -3.97, "lower_mark_eV": -5.5, "upper_mark_eV": -2.6}}, "shares_within_0.3_eV_of_the_valence_band_top_percent": {"Cr 3d": 48, "O 2p": 44, "Sr 4d": 4, "the rest": 4}, "shares_within_0.3_eV_of_the_conduction_band_bottom_percent": {"Cr 3d": 57, "O 2p": 34, "Sr 4d": 4, "the rest": 5}, "shares_of_the_highest_filled_state_percent": {"O 2p": 47, "Cr 3d": 47, "Sr 4d": 2, "the rest": 4}, "shares_of_the_lowest_empty_state_percent": {"Cr 3d": 59, "O 2p": 30, "Sr 4d": 4, "the rest": 7}, "other_spins_edge_below_the_valence_band_top_eV": 2.3, "other_spins_edge_above_the_conduction_band_bottom_eV": 0.89, "top_and_bottom_have_opposite_spins": false}, "structure": {"cell": {"a": 10.128, "c": 7.32}, "sites": [["Sr", "2b", "1/3", "2/3", 0.0023], ["Sr", "2b", "1/3", "2/3", 0.5], ["Sr", "6c", 0.0032, 0.2537, 0.2502], ["Cr", "6c", 0.0324, 0.4058, 0.7489], ["Cl", "2a", 0, 0, 0.0066], ["O", "6c", 0.094, 0.3527, 0.9349], ["O", "6c", 0.0985, 0.3588, 0.5626], ["O", "6c", 0.1297, 0.6001, 0.7516], ["O", "6c", 0.1612, 0.6821, 0.2508]], "relaxed_in": "r²SCAN+U (U = 1 eV on Cr)", "starting_structure": "a measured one from the Crystallography Open Database"}, "ground_state": {"method": "r²SCAN+U", "program": "our DFT code", "energy_above_hull_meV_per_atom": 0, "magnetic_order": "ferromagnetic", "kind_of_order_is_decided_in_this_method": false}, "notes_on_the_results": {"notes": ["The remaining notes are on the crystal's structure and ground state.", "The magnetic order is undecided, since the lowest states are too close to rank with confidence.", "The electrons with a U may settle in several states, and this is the lowest that a search found in this cell.", "In our tests on oxides of tetravalent or pentavalent Cr, so narrow a gap in r²SCAN with a U was typically a quarter of HSE06's. So it may be several times too narrow, though the only one that we could set against measurement was too wide."]}, "run_times": {"this_property": ["Our DFT code, r²SCAN+U single point with density of states, 2 runs (42 atoms, 4×4×4 k-mesh, 392-point k-mesh for the density of states, spin-polarised): 6.0 to 6.6 min each on 16 vCPUs (AMD EPYC).", "Of these, the runs added for the analysis of the shells (methods run: r²SCAN+U) used 97 vCPU-minutes.", "Of these, the runs added for the analysis of the band edges (methods run: r²SCAN+U) used 1.8 vCPU-hours.", "A calculation may also rest on runs that weren't added for it."]}}